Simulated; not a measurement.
{"formula": "Tl2Cu(SO4)2·6H2O", "space_group": "P2_1/c", "property": "electric field gradients and quadrupole couplings", "method": {"name": "r²SCAN+U (U = 3 eV on Cu)", "program": "dft", "known_error": "In our tests on 74 crystals, none a known magnet or with a U, 83 quadrupole couplings lay typically 10% from the measured ones, but small ones can be far off, and in four salts with nearly degenerate d orbitals Fe's Mössbauer splittings were mostly 1.6 to 3 times too large."}, "notes": ["The gradients are for atoms at rest. Vzz is the tensor's principal value of largest size. A coupling is the size of eQVzz/h, for the isotope's tabulated quadrupole moment Q (Stone, IAEA, INDC(NDS)-0833, 2021). A site's number counts its element's sites in the structure's order.", "Spin–orbit coupling is left out, which can move the gradients at and beside Tl. In our tests it moved some heavy elements' by next to nothing, and Bi's in Bi₂Se₃ by over half.", "We haven't compared a gradient at Tl with measurement, so the known error doesn't cover it.", "The gradients are those of the magnetic state, whose order, uneven filling of the orbitals or slight distortion can give a site a gradient or an asymmetry that the structure's symmetry forbids. Where it makes a site's atoms differ, the largest is given. An NQR line leaves out the hyperfine field of that order, which would split it.", "Our tests had no ²H. Where water or a CH₃, NH₃ or NH₄ group turns, a measured coupling is an average, and can be far smaller.", "The remaining notes are on the crystal's structure and ground state.", "In our tests on ten oxides and oxychlorides of divalent Cu, the gap in r²SCAN with a U missed measured ones by 0.4 eV on average, and was from 1.0 too narrow to 0.4 too wide.", "r²SCAN+U can choose the wrong magnetic order, or give one to a crystal that really has none.", "Where Cu is beyond divalent, the gap and the moments can be false: r²SCAN with a U gave both to LaCuO₃, whose films are paramagnetic metals (Wang et al., arXiv:2504.07369, 2025)."], "caution": "Some of these results are doubtful; see the notes after them.", "values": {"sites": {"Tl": {"Vzz_1e21_V_per_m2": 2.96, "asymmetry": 0.67}, "Cu": {"Vzz_1e21_V_per_m2": -21.9, "asymmetry": 0.37, "Vzz_axis": "at 90° to its shortest bond (to O)", "isotope": "63Cu", "quadrupole_coupling_size_MHz": 116, "highest_NQR_line_MHz": 59.5}, "H1": {"Vzz_1e21_V_per_m2": 3.5, "asymmetry": 0.1, "isotope": "2H", "quadrupole_coupling_size_MHz": 0.242, "highest_NQR_line_MHz": 0.187}, "H2": {"Vzz_1e21_V_per_m2": 3.37, "asymmetry": 0.11, "isotope": "2H", "quadrupole_coupling_size_MHz": 0.233, "highest_NQR_line_MHz": 0.181}, "H3": {"Vzz_1e21_V_per_m2": 3.31, "asymmetry": 0.12, "isotope": "2H", "quadrupole_coupling_size_MHz": 0.228, "highest_NQR_line_MHz": 0.178}, "H4": {"Vzz_1e21_V_per_m2": 3.12, "asymmetry": 0.12, "isotope": "2H", "quadrupole_coupling_size_MHz": 0.215, "highest_NQR_line_MHz": 0.168}, "H5": {"Vzz_1e21_V_per_m2": 3.18, "asymmetry": 0.12, "isotope": "2H", "quadrupole_coupling_size_MHz": 0.22, "highest_NQR_line_MHz": 0.171}, "H6": {"Vzz_1e21_V_per_m2": 3.15, "asymmetry": 0.12, "isotope": "2H", "quadrupole_coupling_size_MHz": 0.218, "highest_NQR_line_MHz": 0.17}, "S": {"Vzz_1e21_V_per_m2": -0.82, "asymmetry": 0.87, "isotope": "33S", "quadrupole_coupling_size_MHz": 1.37, "highest_NQR_line_MHz": 0.769}, "O1": {"Vzz_1e21_V_per_m2": -12.0, "asymmetry": 0.91, "isotope": "17O", "quadrupole_coupling_size_MHz": 7.44, "highest_NQR_line_MHz": 2.0}, "O2": {"Vzz_1e21_V_per_m2": 13.6, "asymmetry": 0.06, "isotope": "17O", "quadrupole_coupling_size_MHz": 8.4, "highest_NQR_line_MHz": 2.52}, "O3": {"Vzz_1e21_V_per_m2": -12.1, "asymmetry": 0.74, "isotope": "17O", "quadrupole_coupling_size_MHz": 7.5, "highest_NQR_line_MHz": 2.07}, "O4": {"Vzz_1e21_V_per_m2": 13.2, "asymmetry": 0.07, "isotope": "17O", "quadrupole_coupling_size_MHz": 8.19, "highest_NQR_line_MHz": 2.45}, "O5": {"Vzz_1e21_V_per_m2": -12.7, "asymmetry": 0.6, "isotope": "17O", "quadrupole_coupling_size_MHz": 7.86, "highest_NQR_line_MHz": 2.22}, "O6": {"Vzz_1e21_V_per_m2": 13.4, "asymmetry": 0.08, "isotope": "17O", "quadrupole_coupling_size_MHz": 8.3, "highest_NQR_line_MHz": 2.49}, "O7": {"Vzz_1e21_V_per_m2": 13.3, "asymmetry": 0.07, "isotope": "17O", "quadrupole_coupling_size_MHz": 8.21, "highest_NQR_line_MHz": 2.46}}}, "structure": {"cell": {"a": 6.201, "b": 12.273, "c": 9.2, "beta": 105.25}, "sites": [["Tl", "4e", 0.3471, 0.1476, 0.6237], ["Cu", "2a", 0, 0, 0], ["H", "4e", 0.0012, 0.6929, 0.6687], ["H", "4e", 0.0746, 0.602, 0.7902], ["H", "4e", 0.0853, 0.1226, 0.2345], ["H", "4e", 0.3108, 0.6412, 0.5326], ["H", "4e", 0.3159, 0.0905, 0.1996], ["H", "4e", 0.3277, 0.5596, 0.404], ["S", "4e", 0.2705, 0.6356, 0.1077], ["O", "4e", 0.0317, 0.1181, 0.8069], ["O", "4e", 0.0513, 0.6674, 0.1322], ["O", "4e", 0.1586, 0.1101, 0.1534], ["O", "4e", 0.2378, 0.569, 0.9699], ["O", "4e", 0.2884, 0.5643, 0.501], ["O", "4e", 0.3977, 0.5691, 0.2382], ["O", "4e", 0.4021, 0.7346, 0.0967]], "relaxed_in": "r²SCAN+U (U = 3 eV on Cu)", "starting_structure": "a measured one from the Crystallography Open Database"}, "ground_state": {"method": "r²SCAN+U", "program": "dft", "energy_above_hull_meV_per_atom": 0, "magnetic_order": "ferromagnetic", "kind_of_order_is_decided_in_this_method": false}, "notes_on_the_results": {"notes": ["By Löwdin's projections, Cu's d orbitals hold 9.20 electrons, and dxy + dx²−y² − (dxz + dyz)/2 − dz² is −0.73, with z along the axis of Vzz. These counts move charge from anions to cations, so they compare only between sites with like neighbours, and to about 0.03 electron. A positive imbalance makes Vzz more positive, but uneven p orbitals, which aren't counted, often outweigh it.", "Where the asymmetry is near 1, Vzz's sign and axis say little.", "The remaining notes are on the crystal's structure and ground state.", "The magnetic order is undecided, since the lowest states are too close to rank with confidence.", "The electrons with a U may settle in several states, and this is the lowest that a search found in this cell."]}, "run_times": {"this_property": ["r²SCAN+U single point with electric field gradients (62 atoms, 72 k-points, spin-polarised): 2.8 min on 16 vCPUs (Intel Xeon).", "r²SCAN+U single point (62 atoms, 72 k-points, spin-polarised): 2.8 min on 16 vCPUs (Intel Xeon).", "Together these used 90 vCPU-minutes."]}}